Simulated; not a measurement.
{"film": "amorphous In–Ga–Zn oxide (In:Ga:Zn = 2:1:2)", "defect": "an oxygen vacancy", "method": "Plane-wave PAW DFT in VASP 6.6.1, with the potentials In_d, Ga_d_GW, Zn, O and H, at 450 eV, in a periodic amorphous cell of about 72 metal atoms, made self-consistent at the one k-point (¼, ¼, ¼). Each run begins with a rough one in PBEsol, which in a charged cell gives a BRMIX warning, as it starts from neutral atoms. Every run is a single point at a structure that r²SCAN relaxed in our DFT code, in a cell that a learned potential had quenched. A defect's structure is a minimum from a search about one site. It needn't be the lowest there, nor its charge the stable one. The cell has one defect for about 100 O, and a uniform background cancels any charge. Its O are matched to the perfect film's by the least movement, which also names any vacant site, and a distance from the defect is from the nearest of that site and its H. The O K edge is the absorption of X-rays by one O's 1s electron, in the dipole approximation, as the mean of three polarisations. The cell is made self-consistent, without spin, with a whole 1s electron or half of one taken from that O and from the cell, in the meta-GGA r²SCAN or LAK. With that density held, the empty levels are found at four special k-points. A line's energy is its level, plus the cost in total energy of the whole hole in the same functional, plus one constant for each method, which puts crystalline ZnO's highest peak at 537.6 eV, the median of seven published spectra, which span 1.1 eV. Lines are Gaussians, 1 eV wide at half height, and there are no vibrations or excitations of a second electron. Everything is for 528 to 548 eV. The edge is where the cross-section first reaches 0.25 Mb, the mean energy is weighted by it, and a peak is a maximum that stands out by 3% of the highest. An initial-state shift is the depth of r²SCAN's 1s level with no hole, less the mean in the perfect cell. For that, the levels of the half of the atoms that lie furthest from the defect are aligned with the perfect cell's. The O is the hydroxyl's, or at a vacancy the one within 4 Å whose level the vacancy changes most, up or down. It's compared with the O at the same site of the perfect film. A film's spectrum would be the mean over all its O. The initial-state shifts aren't corrected for the charged defect's periodic images or background. In, Ga and Zn count as bonded to O within 2.65, 2.35 and 2.5 Å, and to H within 2.45, 2.2 and 2.25, and H to O within 1.3.", "film's_making": "The film is modelled by 7 cubic, periodic and stoichiometric cells of 161 atoms, with no surface and no hydrogen of their own. A learned potential cooled each from a melt, at 10 K/ps from 1,900 to 700 K, at no pressure. 1 more of this film's cells was dropped for beginning to crystallise. r²SCAN relaxed the cells to zero pressure, though a cube keeps a shear stress of about 1 GPa, and aged them: it put a vacancy (neutral, and +2) or a proton at each O, or a hydride beside each metal atom, relaxed, undid that and relaxed again, and kept any form that was over 0.04 eV lower with no O–O or metal–metal bond. A wider search can still find lower ones. A sputtered or ALD film isn't made so, and its structure may differ.", "known_errors": "At three sites in r²SCAN with a whole hole, a 3×3×3 mesh in place of the four k-points changed the cross-section by 1% on average, and moved the edge and peaks by at most 0.1 eV, though a faint peak can come or go. No larger cell was tried, and no second code has repeated a spectrum.", "lab_check": "Six measured peaks of crystalline β-Ga₂O₃, In₂O₃ and Mg(OH)₂ were compared with our nearest ones. On the scale that we had fixed beforehand, from the highest peaks of ZnO and MgO, r²SCAN's with a whole hole were 1.0 eV off on average, or 30% of the peaks' spacing, which misses our bar of 15%. That matched different peaks of MgO, so after seeing the spectra we set the scale here on ZnO alone. On it the miss is 0.5 eV (15%) with a whole hole in either functional, which is no fresh test. Half a hole does as well on the oxides, but gives no separate first peak in the hydroxide. The heights weren't checked, and we found no measured spectrum of a film like these or of a defect.", "series": "O K edges: oxygen vacancies in amorphous In–Ga–Zn oxide (In:Ga:Zn = 2:1:2)", "cell": {"name": "cell 5, site 126", "atoms_with_no_defect": "In28 Ga14 Zn28 O91", "side_Å": 12.76, "film's_density_g/cm³": 6.03}, "charge": "+2", "metals_about_the_vacant_site_in_the_perfect_film": "In2Ga", "atoms_within_4_Å_of_the_defect_or_described_below,_by_their_numbers_in_this_cell,_xyz_in_Å": "the vacant site: 0.00 0.00 0.00; O 79: 0.88 -0.86 -0.63; Ga 38: 0.16 -1.83 0.76; O 126: -1.34 -1.15 1.57; In 20: 1.37 1.41 1.37; In 7: -0.06 -0.40 -2.41; O 132: 0.63 2.71 0.01; O 118: -1.14 1.79 2.15; O 139: 1.28 1.32 -2.48; Zn 68: 2.92 -0.88 -0.65; O 85: 1.61 -2.01 1.88; Ga 30: -2.98 -1.05 0.77; O 73: 3.20 0.47 0.78; O 150: 0.79 0.32 3.22; Zn 45: -1.27 0.07 3.14; O 133: -3.31 0.68 0.14; O 147: -0.34 -3.42 0.05; O 91: -1.61 0.77 -3.12; Zn 53: -3.00 1.00 -1.81; Ga 31: 1.60 2.88 -1.57; Zn 52: -2.73 2.34 1.09; O 111: -1.21 -2.26 -2.82", "O": "atom 79", "is": "the most changed O within 4 Å", "neighbours_(and_how_many_O_each_metal_has)": "Ga at 1.85 Å (4 O), Zn at 2.04 Å (4 O), In at 2.07 Å (5 O)", "from_the_defect_Å": 1.38, "in_the_perfect_film": "Zn at 2.01 Å (4 O), Ga at 2.17 Å (5 O), In at 2.18 Å (6 O), In at 2.27 Å (6 O)", "moved_from_there_Å": 1.29, "initial-state_shift_in_r²SCAN_eV": 0.9, "of_which_the_change_from_the_perfect_film_eV": 1.06, "absorption_in_the_perfect_film": {"cross-section_in_Mb_at_every_0.5_eV_from_528_eV": {"r²SCAN, whole hole": "0.00 0.00 0.00 0.00 0.01 0.03 0.09 0.18 0.32 0.53 0.79 1.02 1.13 1.05 0.94 0.81 0.73 0.75 0.70 0.63 0.64 0.71 0.72 0.63 0.51 0.49 0.48 0.46 0.41 0.32 0.27 0.26 0.28 0.30 0.28 0.26 0.26 0.26 0.28 0.31 0.33", "r²SCAN, half a hole": "0.00 0.00 0.00 0.01 0.02 0.06 0.13 0.22 0.35 0.54 0.76 0.96 1.07 1.10 1.04 0.95 0.97 0.95 0.83 0.77 0.84 0.94 0.95 0.80 0.69 0.64 0.64 0.62 0.50 0.38 0.34 0.34 0.36 0.33 0.30 0.29 0.29 0.30 0.33 0.34 0.34", "LAK, whole hole": "0.00 0.00 0.00 0.00 0.01 0.04 0.10 0.19 0.32 0.53 0.79 1.01 1.10 1.04 0.93 0.80 0.72 0.71 0.66 0.59 0.60 0.65 0.67 0.60 0.50 0.47 0.46 0.45 0.40 0.32 0.27 0.26 0.29 0.29 0.27 0.25 0.26 0.26 0.28 0.31 0.33"}, "peaks_in_eV_(and_Mb)": {"r²SCAN, whole hole": "534.0 (1.13), 538.8 (0.73), 544.4 (0.30)", "r²SCAN, half a hole": "534.5 (1.10), 536.2 (0.98), 538.8 (0.97)", "LAK, whole hole": "534.0 (1.10), 538.9 (0.67), 544.3 (0.30)"}, "edge_eV": {"r²SCAN, whole hole": 531.77, "r²SCAN, half a hole": 531.65, "LAK, whole hole": 531.77}, "mean_energy_eV": {"r²SCAN, whole hole": 538.01, "r²SCAN, half a hole": 538.19, "LAK, whole hole": 537.99}}, "absorption_with_the_defect": {"cross-section_in_Mb_at_every_0.5_eV_from_528_eV": {"r²SCAN, whole hole": "0.00 0.00 0.00 0.00 0.00 0.01 0.08 0.20 0.44 0.71 0.73 0.79 0.90 0.89 0.78 0.71 0.71 0.76 0.84 0.82 0.66 0.52 0.47 0.44 0.46 0.49 0.47 0.48 0.55 0.58 0.55 0.47 0.40 0.38 0.38 0.38 0.39 0.36 0.32 0.28 0.30", "r²SCAN, half a hole": "0.00 0.00 0.00 0.00 0.00 0.02 0.09 0.25 0.55 0.74 0.76 0.75 0.83 0.86 0.79 0.78 0.85 0.86 0.95 1.03 0.88 0.72 0.60 0.57 0.61 0.59 0.57 0.62 0.68 0.71 0.65 0.53 0.47 0.46 0.46 0.48 0.46 0.41 0.34 0.32 0.36", "LAK, whole hole": "0.00 0.00 0.00 0.00 0.00 0.03 0.11 0.23 0.50 0.74 0.74 0.78 0.83 0.83 0.74 0.68 0.68 0.76 0.83 0.78 0.61 0.47 0.44 0.44 0.46 0.48 0.45 0.46 0.53 0.57 0.55 0.48 0.40 0.37 0.36 0.37 0.37 0.35 0.31 0.27 0.29"}, "peaks_in_eV_(and_Mb)": {"r²SCAN, whole hole": "534.2 (0.91), 537.2 (0.85), 542.4 (0.58)", "r²SCAN, half a hole": "534.3 (0.87), 537.4 (1.03), 540.0 (0.61), 542.4 (0.72)", "LAK, whole hole": "534.2 (0.84), 537.1 (0.83), 540.3 (0.48), 542.5 (0.57)"}, "edge_eV": {"r²SCAN, whole hole": 531.65, "r²SCAN, half a hole": 531.5, "LAK, whole hole": 531.55}, "mean_energy_eV": {"r²SCAN, whole hole": 538.55, "r²SCAN, half a hole": 538.76, "LAK, whole hole": 538.47}}, "change_from_the_perfect_film_eV": {"edge": {"r²SCAN, whole hole": -0.12, "r²SCAN, half a hole": -0.15, "LAK, whole hole": -0.22}, "mean energy": {"r²SCAN, whole hole": 0.54, "r²SCAN, half a hole": 0.56, "LAK, whole hole": 0.48}}, "run_times": ["r²SCAN ground state, with core levels and field gradients, in VASP, 2 runs (160 to 161 atoms): 564 to 582 s each on 16 vCPUs (AMD EPYC, Intel Xeon).", "r²SCAN single point with a core hole, and its absorption at that density, in VASP, 2 runs (160 to 161 atoms): 1,603 to 1,854 s each on 16 vCPUs (AMD EPYC, Intel Xeon).", "r²SCAN single point with half a core hole, and its absorption at that density, in VASP, 2 runs (160 to 161 atoms): 1,899 to 2,191 s each on 16 vCPUs (AMD EPYC, Intel Xeon).", "LAK single point with a core hole, and its absorption at that density, in VASP, 2 runs (160 to 161 atoms): 2,294 to 2,493 s each on 16 vCPUs (AMD EPYC).", "LAK ground state, with core levels and field gradients, in VASP, 2 runs (160 to 161 atoms): 592 to 772 s each on 16 vCPUs (AMD EPYC, Intel Xeon)."]}